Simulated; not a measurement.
{"material": "Bi on 6H-SiC(0001)", "family": "contacts to silicon carbide", "design": {"semiconductor": "6H-SiC", "face": "(0001)", "contact": "Bi"}, "name": "Bi on 6H-SiC(0001)", "semiconductor": "6H-SiC", "semiconductor_face": "(0001)", "contact": "Bi", "contact_structure": "arsenic type", "contact_space_group": "R-3m", "spin": "none, so any magnetic order is left out", "terminating_element": null, "segregated_element": null, "method": "Periodic cells of alternating semiconductor and contact, each with two interfaces and its own orientation of the contact, which takes the strain. The learned potential PET-MAD chose each cell's endings and arrangement. Our DFT code then relaxed all but the semiconductor's middle in r²SCAN (PAW, 480 eV). A barrier joins r²SCAN's Fermi level to the bulk's HSE06 band edges through the electrostatic potential in that middle, with spin–orbit coupling in the valence edge. It is the named face's, and the interface energy is the mean of that face's and the opposite one's. The interface energy is against the bulk semiconductor and the strained contact, whose strain energy is the learned potential's, at the chemical potentials given, which are in the middle of any range that is left free, and against the pure element for any added atoms. That with no reservoir has each cell at the potentials that favour it least, of those that the two crystals allow. A relaxation has settled once its forces are under 0.12 eV/Å and the next step promises under 0.03 eV, or once they are under 0.35 eV/Å and two steps have gained under 0.03 eV.", "check_against_measurements": {"summary": "This method failed its comparison with measurements on such contacts. Against 8 published barriers of cleanly laid or reacted contacts on bare 6H-SiC, it was 0.39 eV off (root mean square), and 0.18 eV too high on average. Seven more, on oxygen-covered 3C-SiC, were 0.71 eV too low. Over all 15, the difference between two contacts was 0.51 eV off, which is worse than the 0.41 eV of predicting none, and had the right sign in only 12 of 23 pairs that differ by 0.2 eV or more. Most compounds, and interface energies, are unchecked. The calculated gaps are 0.11 to 0.14 eV under the measured ones in Hara's thesis (Kyoto University). So these values are this method's, and aren't known to be a real contact's.", "properties": {}}, "notes": ["on this polar face the barrier is rough, as the potential's slope in the semiconductor's middle is followed in a straight line to the face", "every interface is clean and at 0 K; the search lets the outer 3 to 4 Å of each crystal mix, which for a reactive metal can take up most or all of the contact, as that may be only 11 Å thick", "the search is short and can miss the lowest arrangement, and the barriers have no image lowering or band bending", "the k-mesh is shifted to leave out the zone's centre, so states at a band's very edge aren't sampled; a negative barrier means that the Fermi level lies in the band, and its size is rough", "VASP supplied the band edges' small steps from the k-mesh to the true extrema, and the spin–orbit shift", "the search could add or remove outer atoms, so the element that meets the contact needn't be the one that usually ends this face"], "electron_barrier_eV": 0.98, "hole_barrier_eV": 1.93, "hse06_band_gap_eV": 2.91, "interface_energy_J_per_m2": 1.85, "interface_energy_with_no_reservoir_J_per_m2": 1.99, "values_are": "means over the cells", "cells_without_a_result": 0, "barrier_standard_error_eV": 0.16, "barrier_standard_error_is": "from the 0.27 eV by which such a contact's cells usually scatter", "chemical_potentials_against_the_elements_eV": {"Si": -0.36, "C": -0.36, "Bi": 0.0}, "cells": [{"contact_face": "(0001)", "contact_strains_percent": [3.7, 3.7], "area_angstrom2": 57.4, "formula": "C63Bi19Si69", "electron_barrier_eV": 1.05, "hole_barrier_eV": 1.86, "interface_energy_J_per_m2": 1.81, "rough_electron_barrier_at_the_opposite_face_eV": 2.17, "k_mesh": [4, 4, 1], "largest_force_eV_per_angstrom": 0.08, "relaxation_settled": true, "thickest_mixed_layer_angstrom": 0.0, "contact_atoms": 19, "contact_atoms_over_3.6_angstrom_from_the_semiconductors": 12, "structure_from_the_learned_potential": {"lattice_angstrom": [[-1.538, 7.993, 0.0], [-6.153, -5.329, 0.0], [-0.011, -0.017, 38.318]], "species": ["Bi", "Bi", "Bi", "Bi", "Bi", "Si", "Si", "Si", "Si", "Si", "Si", "C", "C", "C", "C", "C", "C", "C", "Si", "Si", "Si", "Si", "Si", "Si", "Si", "C", "C", "C", "C", "C", "C", "C", "Si", "Si", "Si", "Si", "Si", "Si", "Si", "C", "C", "C", "C", "C", "C", "C", "Si", "Si", "Si", "Si", "Si", "Si", "Si", "C", "C", "C", "C", "C", "C", "C", "Si", "Si", "Si", "Si", "Si", "Si", "Si", "C", "C", "C", "C", "C", "C", "C", "Si", "Si", "Si", "Si", "Si", "Si", "Si", "C", "C", "C", "C", "C", "C", "C", "Si", "Si", "Si", "Si", "Si", "Si", "Si", "C", "C", "C", "C", "C", "C", "C", "Si", "Si", "Si", "Si", "Si", "Si", "Si", "C", "C", "C", "C", "C", "C", "C", "Si", "Si", "Si", "Si", "Si", "Si", "Si", "C", "C", "C", "C", "C", "C", "C", "Si", "Si", "Si", "Si", "Si", "Si", "Si", "Bi", "Bi", "Bi", "Bi", "Bi", "Bi", "Bi", "Bi", "Bi", "Bi", "Bi", "Bi", "Bi", "Bi"], "cartesian_positions_angstrom": [[-4.104, 3.56, -16.471], [-5.637, -0.881, -16.469], [-1.021, 0.002, -16.471], [-6.157, 1.775, -13.8], [-1.541, 2.662, -13.775], [-4.408, 0.288, -12.222], [-2.165, 6.331, -12.222], [-5.743, 4.033, -12.223], [-5.527, -1.893, -12.213], [-3.296, 4.152, -12.214], [-1.953, 0.399, -12.211], [-4.625, 0.84, -10.408], [-6.11, 3.569, -10.409], [-1.578, 6.246, -10.408], [-3.078, 3.597, -10.4], [-6.115, -1.801, -10.398], [-1.58, 0.865, -10.397], [-3.077, -1.777, -10.232], [-6.156, 1.776, -9.852], [-3.1, 1.791, -9.812], [-6.158, -3.58, -9.813], [-1.516, 4.449, -9.813], [-4.586, -0.92, -9.706], [-1.581, -0.9, -9.704], [-4.605, 4.482, -9.705], [-6.154, 1.775, -7.921], [-3.085, 1.78, -7.902], [-6.156, -3.562, -7.902], [-1.531, 4.443, -7.903], [-4.626, -0.884, -7.825], [-4.616, 4.43, -7.824], [-1.53, -0.883, -7.823], [-1.54, 2.663, -7.266], [-7.68, 2.665, -7.245], [-6.162, 0.009, -7.245], [-4.621, 2.653, -7.245], [-4.622, -2.669, -7.23], [-3.078, 0.005, -7.23], [-3.072, 5.325, -7.23], [-4.62, -2.666, -5.338], [-6.162, 0.005, -5.346], [-3.077, 0.004, -5.337], [-4.618, 2.655, -5.346], [0.007, 0.003, -5.346], [-1.54, 2.664, -5.36], [-3.074, 5.326, -5.338], [-6.155, -3.552, -4.722], [-1.539, 4.439, -4.722], [-4.619, -0.886, -4.724], [-6.154, 1.776, -4.718], [-1.535, -0.887, -4.724], [-3.076, 1.777, -4.722], [-4.616, 4.436, -4.724], [-6.153, -3.553, -2.831], [-1.538, 4.441, -2.831], [-4.615, -0.888, -2.831], [-6.153, 1.776, -2.831], [-1.538, -0.888, -2.831], [-3.077, 1.776, -2.831], [-4.615, 4.441, -2.831], [-1.538, 0.888, -2.204], [-3.077, 3.553, -2.204], [-6.153, -1.776, -2.204], [-1.538, 6.217, -2.204], [-3.077, -1.776, -2.204], [-4.615, 0.888, -2.204], [-6.153, 3.553, -2.204], [-1.538, 0.888, -0.317], [-3.077, 3.553, -0.317], [-6.153, -1.776, -0.317], [-1.538, 6.217, -0.317], [-3.077, -1.776, -0.317], [-4.615, 0.888, -0.317], [-6.153, 3.553, -0.317], [-4.615, -2.664, 0.314], [-6.153, 0.0, 0.314], [-3.077, 0.0, 0.314], [-4.615, 2.664, 0.314], [0.0, 0.0, 0.314], [-1.538, 2.664, 0.314], [-3.077, 5.329, 0.314], [-4.615, -2.664, 2.206], [-6.153, 0.0, 2.206], [-3.077, 0.0, 2.206], [-4.615, 2.664, 2.206], [0.0, 0.0, 2.206], [-1.538, 2.664, 2.206], [-3.077, 5.329, 2.206], [-1.538, 0.888, 2.831], [-3.077, 3.553, 2.831], [-6.153, -1.776, 2.831], [-1.538, 6.217, 2.831], [-3.077, -1.776, 2.831], [-4.615, 0.888, 2.831], [-6.153, 3.553, 2.831], [-1.543, 0.89, 4.721], [-3.073, 3.556, 4.721], [-6.152, -1.78, 4.721], [-1.534, 6.218, 4.726], [-3.076, -1.776, 4.722], [-4.617, 0.892, 4.726], [-6.155, 3.55, 4.726], [-6.158, -3.558, 5.346], [-1.531, 4.44, 5.346], [-4.618, -0.886, 5.339], [-6.153, 1.777, 5.362], [-1.536, -0.886, 5.339], [-3.079, 1.784, 5.346], [-4.615, 4.438, 5.339], [-4.618, -0.886, 7.23], [-4.614, 4.44, 7.23], [-1.536, -0.884, 7.23], [-3.082, 1.791, 7.242], [-6.162, -3.562, 7.242], [-1.525, 4.441, 7.242], [-6.154, 1.778, 7.275], [-4.619, -2.667, 7.835], [-3.078, 0.007, 7.835], [-3.072, 5.329, 7.836], [-1.539, 2.666, 7.872], [-4.616, 2.677, 7.891], [-1.547, 7.99, 7.891], [-6.144, -0.003, 7.892], [-4.623, -2.672, 9.708], [-3.083, 0.013, 9.708], [-3.067, 5.33, 9.709], [-1.54, 2.667, 9.783], [-4.615, 2.686, 9.826], [-1.557, 7.987, 9.827], [-6.139, -0.008, 9.828], [-1.595, -0.913, 10.388], [-4.612, 4.505, 10.388], [-4.564, -0.921, 10.388], [-6.144, -3.536, 10.407], [-3.071, 1.764, 10.408], [-1.556, 4.445, 10.408], [-6.154, 1.779, 10.462], [-3.085, -1.769, 12.73], [-5.968, -3.369, 13.116], [-3.015, 1.531, 13.117], [-1.773, 4.51, 13.118], [-6.149, 1.776, 13.167], [-1.024, -0.016, 16.346], [-4.112, 3.562, 16.345], [-5.624, -0.882, 16.346], [-6.148, 1.777, 17.862], [-1.534, 2.665, 17.847], [-3.072, -1.776, 17.868], [-3.601, 0.893, 20.33], [-5.154, -3.573, 20.328], [-2.046, 5.308, 20.329]]}, "structure_relaxed_in_r2scan": {"lattice_angstrom": [[-1.538, 7.993, 0.0], [-6.153, -5.329, 0.0], [-0.076, 0.018, 38.266]], "species": ["Bi", "Bi", "Bi", "Bi", "Bi", "Si", "Si", "Si", "Si", "Si", "Si", "C", "C", "C", "C", "C", "C", "C", "Si", "Si", "Si", "Si", "Si", "Si", "Si", "C", "C", "C", "C", "C", "C", "C", "Si", "Si", "Si", "Si", "Si", "Si", "Si", "C", "C", "C", "C", "C", "C", "C", "Si", "Si", "Si", "Si", "Si", "Si", "Si", "C", "C", "C", "C", "C", "C", "C", "Si", "Si", "Si", "Si", "Si", "Si", "Si", "C", "C", "C", "C", "C", "C", "C", "Si", "Si", "Si", "Si", "Si", "Si", "Si", "C", "C", "C", "C", "C", "C", "C", "Si", "Si", "Si", "Si", "Si", "Si", "Si", "C", "C", "C", "C", "C", "C", "C", "Si", "Si", "Si", "Si", "Si", "Si", "Si", "C", "C", "C", "C", "C", "C", "C", "Si", "Si", "Si", "Si", "Si", "Si", "Si", "C", "C", "C", "C", "C", "C", "C", "Si", "Si", "Si", "Si", "Si", "Si", "Si", "Bi", "Bi", "Bi", "Bi", "Bi", "Bi", "Bi", "Bi", "Bi", "Bi", "Bi", "Bi", "Bi", "Bi"], "cartesian_positions_angstrom": [[-4.101, 3.544, -16.388], [-5.64, -0.888, -16.387], [-1.003, 0.008, -16.386], [-6.157, 1.772, -13.783], [-1.552, 2.672, -13.755], [-4.392, 0.297, -12.226], [-2.166, 6.328, -12.227], [-5.756, 4.035, -12.226], [-5.537, -1.884, -12.219], [-3.31, 4.156, -12.213], [-1.944, 0.406, -12.213], [-4.623, 0.843, -10.407], [-6.111, 3.57, -10.405], [-1.576, 6.248, -10.408], [-3.079, 3.596, -10.397], [-6.119, -1.796, -10.398], [-1.577, 0.87, -10.394], [-3.076, -1.776, -10.239], [-6.154, 1.777, -9.849], [-3.097, 1.792, -9.807], [-6.157, -3.574, -9.808], [-1.519, 4.451, -9.811], [-4.597, -0.912, -9.705], [-1.568, -0.891, -9.704], [-4.605, 4.469, -9.703], [-6.155, 1.776, -7.917], [-3.086, 1.784, -7.897], [-6.157, -3.563, -7.898], [-1.529, 4.444, -7.899], [-4.622, -0.885, -7.827], [-4.616, 4.434, -7.826], [-1.533, -0.884, -7.827], [-1.539, 2.665, -7.267], [-7.681, 2.664, -7.247], [-6.159, 0.01, -7.248], [-4.622, 2.654, -7.248], [-4.624, -2.669, -7.234], [-3.077, 0.009, -7.234], [-3.07, 5.324, -7.234], [-4.621, -2.667, -5.339], [-6.158, 0.006, -5.346], [-3.076, 0.006, -5.339], [-4.618, 2.658, -5.346], [0.007, 0.002, -5.345], [-1.539, 2.665, -5.358], [-3.072, 5.325, -5.339], [-6.156, -3.553, -4.724], [-1.536, 4.439, -4.724], [-4.617, -0.886, -4.726], [-6.154, 1.776, -4.72], [-1.536, -0.887, -4.726], [-3.077, 1.779, -4.724], [-4.616, 4.438, -4.726], [-6.153, -3.553, -2.831], [-1.538, 4.441, -2.831], [-4.615, -0.888, -2.831], [-6.153, 1.776, -2.831], [-1.538, -0.888, -2.831], [-3.077, 1.776, -2.831], [-4.615, 4.441, -2.831], [-1.538, 0.888, -2.204], [-3.077, 3.553, -2.204], [-6.153, -1.776, -2.204], [-1.538, 6.217, -2.204], [-3.077, -1.776, -2.204], [-4.615, 0.888, -2.204], [-6.153, 3.553, -2.204], [-1.538, 0.888, -0.317], [-3.077, 3.553, -0.317], [-6.153, -1.776, -0.317], [-1.538, 6.217, -0.317], [-3.077, -1.776, -0.317], [-4.615, 0.888, -0.317], [-6.153, 3.553, -0.317], [-4.615, -2.664, 0.314], [-6.153, 0.0, 0.314], [-3.077, 0.0, 0.314], [-4.615, 2.664, 0.314], [0.0, 0.0, 0.314], [-1.538, 2.664, 0.314], [-3.077, 5.329, 0.314], [-4.615, -2.664, 2.206], [-6.153, 0.0, 2.206], [-3.077, 0.0, 2.206], [-4.615, 2.664, 2.206], [0.0, 0.0, 2.206], [-1.538, 2.664, 2.206], [-3.077, 5.329, 2.206], [-1.538, 0.888, 2.831], [-3.077, 3.553, 2.831], [-6.153, -1.776, 2.831], [-1.538, 6.217, 2.831], [-3.077, -1.776, 2.831], [-4.615, 0.888, 2.831], [-6.153, 3.553, 2.831], [-1.541, 0.888, 4.722], [-3.073, 3.557, 4.722], [-6.15, -1.779, 4.722], [-1.534, 6.218, 4.728], [-3.076, -1.777, 4.724], [-4.616, 0.891, 4.728], [-6.154, 3.55, 4.727], [-6.157, -3.558, 5.345], [-1.529, 4.44, 5.346], [-4.615, -0.886, 5.344], [-6.152, 1.777, 5.362], [-1.536, -0.887, 5.344], [-3.077, 1.784, 5.346], [-4.614, 4.438, 5.343], [-4.616, -0.886, 7.235], [-4.615, 4.437, 7.233], [-1.536, -0.886, 7.236], [-3.078, 1.789, 7.24], [-6.161, -3.562, 7.24], [-1.522, 4.439, 7.24], [-6.151, 1.778, 7.276], [-4.621, -2.668, 7.842], [-3.077, 0.01, 7.846], [-3.068, 5.324, 7.841], [-1.537, 2.666, 7.873], [-4.611, 2.673, 7.894], [-1.546, 7.989, 7.893], [-6.143, -0.003, 7.895], [-4.629, -2.673, 9.716], [-3.08, 0.018, 9.724], [-3.061, 5.321, 9.713], [-1.536, 2.667, 9.788], [-4.612, 2.683, 9.836], [-1.556, 7.985, 9.834], [-6.136, -0.005, 9.837], [-1.592, -0.92, 10.394], [-4.615, 4.501, 10.381], [-4.565, -0.917, 10.394], [-6.146, -3.54, 10.4], [-3.067, 1.766, 10.407], [-1.551, 4.445, 10.404], [-6.155, 1.783, 10.455], [-3.059, -1.895, 12.664], [-5.971, -3.406, 13.125], [-2.992, 1.564, 13.142], [-1.753, 4.497, 13.147], [-6.141, 1.849, 13.159], [-1.014, -0.041, 16.283], [-4.095, 3.559, 16.278], [-5.587, -0.892, 16.262], [-6.12, 1.755, 17.842], [-1.502, 2.661, 17.811], [-3.045, -1.791, 17.852], [-3.669, 0.924, 20.333], [-5.221, -3.541, 20.32], [-2.116, 5.345, 20.329]]}}, {"contact_face": "(0001)", "contact_strains_percent": [1.9, 1.9], "area_angstrom2": 73.8, "formula": "C81Bi30Si81", "electron_barrier_eV": 0.79, "hole_barrier_eV": 2.12, "interface_energy_J_per_m2": 1.87, "rough_electron_barrier_at_the_opposite_face_eV": 1.67, "k_mesh": [4, 4, 1], "largest_force_eV_per_angstrom": 0.042, "relaxation_settled": true, "thickest_mixed_layer_angstrom": 0.0, "contact_atoms": 30, "contact_atoms_over_3.6_angstrom_from_the_semiconductors": 16, "structure_from_the_learned_potential": {"lattice_angstrom": [[9.23, 0.0, 0.0], [-4.615, 7.993, 0.0], [-3.823, -0.489, 38.507]], "species": ["Bi", "Bi", "Bi", "Bi", "Bi", "Bi", "Bi", "C", "C", "C", "C", "C", "C", "C", "C", "C", "Si", "Si", "Si", "Si", "Si", "Si", "Si", "Si", "Si", "C", "C", "C", "C", "C", "C", "C", "C", "C", "Si", "Si", "Si", "Si", "Si", "Si", "Si", "Si", "Si", "C", "C", "C", "C", "C", "C", "C", "C", "C", "Si", "Si", "Si", "Si", "Si", "Si", "Si", "Si", "Si", "C", "C", "C", "C", "C", "C", "C", "C", "C", "Si", "Si", "Si", "Si", "Si", "Si", "Si", "Si", "Si", "C", "C", "C", "C", "C", "C", "C", "C", "C", "Si", "Si", "Si", "Si", "Si", "Si", "Si", "Si", "Si", "C", "C", "C", "C", "C", "C", "C", "C", "C", "Si", "Si", "Si", "Si", "Si", "Si", "Si", "Si", "Si", "C", "C", "C", "C", "C", "C", "C", "C", "C", "Si", "Si", "Si", "Si", "Si", "Si", "Si", "Si", "Si", "C", "C", "C", "C", "C", "C", "C", "C", "C", "Si", "Si", "Si", "Si", "Si", "Si", "Si", "Si", "Si", "C", "C", "C", "C", "C", "C", "C", "C", "C", "Si", "Si", "Si", "Si", "Si", "Si", "Si", "Si", "Si", "Bi", "Bi", "Bi", "Bi", "Bi", "Bi", "Bi", "Bi", "Bi", "Bi", "Bi", "Bi", "Bi", "Bi", "Bi", "Bi", "Bi", "Bi", "Bi", "Bi", "Bi", "Bi", "Bi"], "cartesian_positions_angstrom": [[1.54, 0.871, -12.736], [4.624, 0.893, -12.737], [-1.521, 6.197, -12.737], [0.152, 3.615, -12.672], [5.971, 3.658, -12.667], [7.697, 0.735, -12.668], [3.081, 5.322, -12.172], [4.62, 0.89, -10.406], [-1.538, 6.208, -10.407], [1.534, 0.889, -10.406], [0.009, 3.554, -10.345], [6.14, 3.56, -10.344], [7.69, 0.877, -10.345], [4.555, 6.182, -10.309], [3.075, 3.621, -10.31], [1.595, 6.183, -10.309], [-3.105, 7.087, -9.855], [3.076, 1.807, -9.854], [0.026, 7.088, -9.854], [6.151, 1.777, -9.786], [-1.539, 4.438, -9.786], [0.0, 1.773, -9.784], [1.536, 4.441, -9.701], [3.075, 7.104, -9.702], [4.612, 4.441, -9.698], [-3.084, 7.1, -7.916], [3.076, 1.784, -7.916], [0.006, 7.101, -7.915], [6.149, 1.774, -7.879], [-1.54, 4.443, -7.879], [0.003, 1.773, -7.878], [1.53, 4.436, -7.816], [3.075, 7.112, -7.817], [4.62, 4.436, -7.815], [3.075, -0.001, -7.291], [-1.539, 2.663, -7.25], [-0.007, 5.335, -7.24], [1.541, 2.656, -7.239], [0.008, -0.0, -7.239], [6.144, 0.001, -7.239], [-3.072, 5.334, -7.239], [4.61, 2.655, -7.239], [3.075, 5.328, -7.21], [0.005, 0.0, -5.342], [7.69, 2.664, -5.348], [6.156, 5.333, -5.341], [-1.54, 7.993, -5.371], [1.539, 2.659, -5.341], [-0.005, 5.333, -5.342], [1.531, 7.994, -5.341], [4.612, 2.659, -5.341], [3.075, 5.329, -5.324], [3.076, 7.108, -4.722], [6.152, 1.776, -4.723], [4.616, 4.439, -4.722], [-3.073, 7.108, -4.726], [0.0, 1.776, -4.723], [-1.539, 4.442, -4.723], [-0.006, 7.108, -4.726], [3.076, 1.77, -4.726], [1.535, 4.439, -4.722], [3.077, 7.105, -2.831], [6.153, 1.776, -2.831], [4.615, 4.441, -2.831], [-3.077, 7.105, -2.831], [0.0, 1.776, -2.831], [-1.538, 4.441, -2.831], [0.0, 7.105, -2.831], [3.077, 1.776, -2.831], [1.538, 4.441, -2.831], [1.538, 6.217, -2.204], [4.615, 0.888, -2.204], [3.077, 3.553, -2.204], [4.615, 6.217, -2.204], [7.692, 0.888, -2.204], [6.153, 3.553, -2.204], [-1.538, 6.217, -2.204], [1.538, 0.888, -2.204], [0.0, 3.553, -2.204], [1.538, 6.217, -0.317], [4.615, 0.888, -0.317], [3.077, 3.553, -0.317], [4.615, 6.217, -0.317], [7.692, 0.888, -0.317], [6.153, 3.553, -0.317], [-1.538, 6.217, -0.317], [1.538, 0.888, -0.317], [0.0, 3.553, -0.317], [0.0, 0.0, 0.314], [7.692, 2.664, 0.314], [6.153, 5.329, 0.314], [-1.538, 7.993, 0.314], [1.538, 2.664, 0.314], [0.0, 5.329, 0.314], [1.538, 7.993, 0.314], [4.615, 2.664, 0.314], [3.077, 5.329, 0.314], [0.0, 0.0, 2.206], [7.692, 2.664, 2.206], [6.153, 5.329, 2.206], [-1.538, 7.993, 2.206], [1.538, 2.664, 2.206], [0.0, 5.329, 2.206], [1.538, 7.993, 2.206], [4.615, 2.664, 2.206], [3.077, 5.329, 2.206], [1.538, 6.217, 2.831], [4.615, 0.888, 2.831], [3.077, 3.553, 2.831], [4.615, 6.217, 2.831], [7.692, 0.888, 2.831], [6.153, 3.553, 2.831], [-1.538, 6.217, 2.831], [1.538, 0.888, 2.831], [0.0, 3.553, 2.831], [1.538, 6.217, 4.723], [4.612, 0.892, 4.724], [3.078, 3.552, 4.724], [4.619, 6.219, 4.724], [7.693, 0.892, 4.724], [6.153, 3.553, 4.716], [-1.541, 6.218, 4.724], [1.539, 0.888, 4.731], [-0.002, 3.549, 4.724], [3.08, 7.108, 5.338], [6.152, 1.781, 5.341], [4.619, 4.44, 5.341], [-3.076, 7.107, 5.357], [0.002, 1.775, 5.357], [-1.542, 4.439, 5.34], [-0.003, 7.108, 5.339], [3.074, 1.777, 5.356], [1.538, 4.437, 5.339], [3.081, 7.108, 7.229], [1.538, 4.438, 7.229], [-0.004, 7.11, 7.229], [6.151, 1.785, 7.234], [-1.544, 4.436, 7.233], [4.623, 4.441, 7.234], [3.072, 1.779, 7.265], [-3.073, 7.111, 7.266], [0.001, 1.773, 7.266], [6.154, 0.006, 7.831], [3.08, 5.328, 7.831], [-0.004, 5.328, 7.831], [-3.073, 5.33, 7.87], [4.614, 2.67, 7.87], [7.689, 2.664, 7.87], [1.534, 2.674, 7.891], [4.61, 7.987, 7.892], [-1.529, 7.996, 7.892], [6.153, 0.011, 9.707], [3.083, 5.325, 9.706], [-0.01, 5.328, 9.706], [7.684, 2.659, 9.782], [-3.068, 5.329, 9.783], [4.611, 2.675, 9.782], [1.524, 2.684, 9.824], [4.606, 7.974, 9.826], [3.097, 0.005, 9.825], [0.056, 7.077, 10.387], [1.535, 4.507, 10.387], [3.021, 7.072, 10.387], [-1.522, 4.44, 10.384], [6.142, 1.766, 10.386], [4.609, 4.459, 10.386], [-0.017, 1.769, 10.432], [3.076, 1.799, 10.432], [-3.06, 7.098, 10.433], [1.533, 6.221, 12.695], [6.063, 1.617, 13.1], [4.526, 4.609, 13.099], [-1.35, 4.434, 13.1], [-0.082, 1.614, 13.137], [-2.884, 7.111, 13.14], [2.986, 1.936, 13.139], [3.832, 7.542, 16.55], [6.151, 3.562, 16.584], [-0.759, 7.552, 16.545], [1.523, 3.576, 16.544], [3.823, 2.225, 18.096], [1.532, 6.225, 18.123], [-0.761, 2.218, 18.105], [-3.076, 6.242, 18.107], [6.141, 0.891, 20.614], [3.837, 4.881, 20.621], [1.532, 0.889, 20.618], [-0.775, 4.881, 20.623], [1.534, 3.551, 22.177], [-0.776, 7.551, 22.171], [6.144, 3.55, 22.174], [3.833, 7.551, 22.158]]}, "structure_relaxed_in_r2scan": {"lattice_angstrom": [[9.23, 0.0, 0.0], [-4.615, 7.993, 0.0], [-3.85, -0.372, 38.525]], "species": ["Bi", "Bi", "Bi", "Bi", "Bi", "Bi", "Bi", "C", "C", "C", "C", "C", "C", "C", "C", "C", "Si", "Si", "Si", "Si", "Si", "Si", "Si", "Si", "Si", "C", "C", "C", "C", "C", "C", "C", "C", "C", "Si", "Si", "Si", "Si", "Si", "Si", "Si", "Si", "Si", "C", "C", "C", "C", "C", "C", "C", "C", "C", "Si", "Si", "Si", "Si", "Si", "Si", "Si", "Si", "Si", "C", "C", "C", "C", "C", "C", "C", "C", "C", "Si", "Si", "Si", "Si", "Si", "Si", "Si", "Si", "Si", "C", "C", "C", "C", "C", "C", "C", "C", "C", "Si", "Si", "Si", "Si", "Si", "Si", "Si", "Si", "Si", "C", "C", "C", "C", "C", "C", "C", "C", "C", "Si", "Si", "Si", "Si", "Si", "Si", "Si", "Si", "Si", "C", "C", "C", "C", "C", "C", "C", "C", "C", "Si", "Si", "Si", "Si", "Si", "Si", "Si", "Si", "Si", "C", "C", "C", "C", "C", "C", "C", "C", "C", "Si", "Si", "Si", "Si", "Si", "Si", "Si", "Si", "Si", "C", "C", "C", "C", "C", "C", "C", "C", "C", "Si", "Si", "Si", "Si", "Si", "Si", "Si", "Si", "Si", "Bi", "Bi", "Bi", "Bi", "Bi", "Bi", "Bi", "Bi", "Bi", "Bi", "Bi", "Bi", "Bi", "Bi", "Bi", "Bi", "Bi", "Bi", "Bi", "Bi", "Bi", "Bi", "Bi"], "cartesian_positions_angstrom": [[1.508, 0.626, -12.712], [4.541, 0.856, -12.724], [-1.403, 6.068, -12.718], [0.341, 3.535, -12.614], [5.869, 3.658, -12.63], [7.674, 1.093, -12.667], [3.089, 5.275, -12.122], [4.612, 0.886, -10.399], [-1.526, 6.194, -10.396], [1.531, 0.869, -10.397], [0.03, 3.552, -10.321], [6.127, 3.567, -10.323], [7.686, 0.912, -10.351], [4.551, 6.192, -10.335], [3.074, 3.631, -10.331], [1.601, 6.188, -10.329], [-3.098, 7.074, -9.841], [3.071, 1.804, -9.855], [0.03, 7.085, -9.84], [6.137, 1.786, -9.775], [-1.535, 4.432, -9.78], [0.008, 1.772, -9.77], [1.542, 4.455, -9.677], [3.074, 7.12, -9.72], [4.609, 4.454, -9.678], [-3.08, 7.094, -7.909], [3.073, 1.79, -7.918], [0.008, 7.102, -7.908], [6.144, 1.776, -7.873], [-1.536, 4.439, -7.875], [0.007, 1.772, -7.871], [1.533, 4.443, -7.812], [3.076, 7.124, -7.835], [4.618, 4.443, -7.813], [3.077, 0.001, -7.291], [-1.539, 2.661, -7.249], [-0.006, 5.336, -7.235], [1.541, 2.661, -7.237], [0.008, -0.001, -7.241], [6.146, 0.003, -7.24], [-3.069, 5.332, -7.236], [4.608, 2.661, -7.238], [3.075, 5.34, -7.213], [0.006, 0.0, -5.343], [7.691, 2.664, -5.348], [6.157, 5.333, -5.34], [-1.539, 7.996, -5.37], [1.54, 2.661, -5.341], [-0.006, 5.335, -5.339], [1.533, 7.995, -5.342], [4.611, 2.661, -5.341], [3.076, 5.334, -5.326], [3.076, 7.11, -4.72], [6.151, 1.776, -4.723], [4.616, 4.442, -4.722], [-3.072, 7.108, -4.725], [0.002, 1.775, -4.723], [-1.539, 4.442, -4.721], [-0.005, 7.109, -4.725], [3.076, 1.773, -4.724], [1.536, 4.442, -4.722], [3.077, 7.105, -2.831], [6.153, 1.776, -2.831], [4.615, 4.441, -2.831], [-3.077, 7.105, -2.831], [0.0, 1.776, -2.831], [-1.538, 4.441, -2.831], [0.0, 7.105, -2.831], [3.077, 1.776, -2.831], [1.538, 4.441, -2.831], [1.538, 6.217, -2.204], [4.615, 0.888, -2.204], [3.077, 3.553, -2.204], [4.615, 6.217, -2.204], [7.692, 0.888, -2.204], [6.153, 3.553, -2.204], [-1.538, 6.217, -2.204], [1.538, 0.888, -2.204], [0.0, 3.553, -2.204], [1.538, 6.217, -0.317], [4.615, 0.888, -0.317], [3.077, 3.553, -0.317], [4.615, 6.217, -0.317], [7.692, 0.888, -0.317], [6.153, 3.553, -0.317], [-1.538, 6.217, -0.317], [1.538, 0.888, -0.317], [0.0, 3.553, -0.317], [0.0, 0.0, 0.314], [7.692, 2.664, 0.314], [6.153, 5.329, 0.314], [-1.538, 7.993, 0.314], [1.538, 2.664, 0.314], [0.0, 5.329, 0.314], [1.538, 7.993, 0.314], [4.615, 2.664, 0.314], [3.077, 5.329, 0.314], [0.0, 0.0, 2.206], [7.692, 2.664, 2.206], [6.153, 5.329, 2.206], [-1.538, 7.993, 2.206], [1.538, 2.664, 2.206], [0.0, 5.329, 2.206], [1.538, 7.993, 2.206], [4.615, 2.664, 2.206], [3.077, 5.329, 2.206], [1.538, 6.217, 2.831], [4.615, 0.888, 2.831], [3.077, 3.553, 2.831], [4.615, 6.217, 2.831], [7.692, 0.888, 2.831], [6.153, 3.553, 2.831], [-1.538, 6.217, 2.831], [1.538, 0.888, 2.831], [0.0, 3.553, 2.831], [1.538, 6.218, 4.723], [4.611, 0.892, 4.724], [3.077, 3.551, 4.724], [4.617, 6.218, 4.724], [7.691, 0.892, 4.724], [6.152, 3.554, 4.713], [-1.539, 6.217, 4.723], [1.537, 0.886, 4.729], [-0.001, 3.549, 4.724], [3.078, 7.108, 5.341], [6.15, 1.784, 5.34], [4.618, 4.44, 5.342], [-3.075, 7.104, 5.355], [0.001, 1.774, 5.356], [-1.543, 4.438, 5.34], [-0.003, 7.11, 5.34], [3.071, 1.777, 5.358], [1.537, 4.437, 5.342], [3.077, 7.111, 7.229], [1.536, 4.438, 7.231], [-0.003, 7.113, 7.228], [6.146, 1.792, 7.227], [-1.544, 4.434, 7.227], [4.618, 4.44, 7.232], [3.064, 1.778, 7.266], [-3.071, 7.1, 7.259], [0.002, 1.77, 7.261], [6.152, 0.019, 7.837], [3.077, 5.33, 7.838], [-0.008, 5.331, 7.832], [-3.074, 5.319, 7.876], [4.605, 2.669, 7.874], [7.689, 2.661, 7.868], [1.528, 2.676, 7.901], [4.616, 7.979, 7.884], [-1.533, 7.992, 7.892], [6.15, 0.04, 9.717], [3.074, 5.336, 9.712], [-0.015, 5.336, 9.699], [7.691, 2.653, 9.772], [-3.07, 5.302, 9.796], [4.591, 2.674, 9.786], [1.517, 2.688, 9.848], [4.619, 7.96, 9.806], [3.09, -0.004, 9.823], [0.053, 7.086, 10.375], [1.522, 4.52, 10.397], [3.024, 7.097, 10.378], [-1.503, 4.426, 10.385], [6.139, 1.799, 10.391], [4.584, 4.454, 10.388], [-0.023, 1.746, 10.428], [3.065, 1.783, 10.443], [-3.058, 7.071, 10.435], [1.513, 6.302, 12.65], [6.063, 2.023, 13.137], [4.301, 4.566, 13.108], [-1.035, 4.303, 13.066], [-0.171, 1.262, 13.093], [-2.811, 6.875, 13.142], [2.904, 1.779, 13.173], [3.785, 7.571, 16.47], [6.106, 3.626, 16.537], [-0.803, 7.597, 16.478], [1.485, 3.617, 16.445], [3.77, 2.27, 18.066], [1.487, 6.248, 18.081], [-0.793, 2.252, 18.052], [-3.12, 6.306, 18.092], [6.243, 0.85, 20.624], [3.936, 4.85, 20.617], [1.628, 0.853, 20.635], [-0.681, 4.846, 20.611], [1.633, 3.525, 22.198], [-0.672, 7.507, 22.202], [6.239, 3.51, 22.199], [3.931, 7.507, 22.209]]}}, {"contact_face": "(10-11)", "contact_strains_percent": [3.7, -6.2], "area_angstrom2": 57.4, "formula": "C56Bi21Si59", "electron_barrier_eV": 1.09, "hole_barrier_eV": 1.82, "interface_energy_J_per_m2": 1.85, "rough_electron_barrier_at_the_opposite_face_eV": 1.3, "k_mesh": [4, 4, 1], "largest_force_eV_per_angstrom": 0.11, "relaxation_settled": true, "thickest_mixed_layer_angstrom": 0.0, "contact_atoms": 21, "contact_atoms_over_3.6_angstrom_from_the_semiconductors": 12, "structure_from_the_learned_potential": {"lattice_angstrom": [[-1.538, 7.993, 0.0], [-6.153, -5.329, 0.0], [0.95, 2.765, 35.637]], "species": ["Bi", "Bi", "Bi", "Bi", "Bi", "Bi", "Bi", "Si", "Si", "Si", "C", "C", "C", "C", "C", "C", "C", "Si", "Si", "Si", "Si", "Si", "Si", "Si", "C", "C", "C", "C", "C", "C", "C", "Si", "Si", "Si", "Si", "Si", "Si", "Si", "C", "C", "C", "C", "C", "C", "C", "Si", "Si", "Si", "Si", "Si", "Si", "Si", "C", "C", "C", "C", "C", "C", "C", "Si", "Si", "Si", "Si", "Si", "Si", "Si", "C", "C", "C", "C", "C", "C", "C", "Si", "Si", "Si", "Si", "Si", "Si", "Si", "C", "C", "C", "C", "C", "C", "C", "Si", "Si", "Si", "Si", "Si", "Si", "Si", "C", "C", "C", "C", "C", "C", "C", "Si", "Si", "Si", "Si", "Si", "Si", "Si", "C", "C", "C", "C", "C", "C", "C", "Si", "Si", "Si", "Si", "Si", "Si", "Si", "Bi", "Bi", "Bi", "Bi", "Bi", "Bi", "Bi", "Bi", "Bi", "Bi", "Bi", "Bi", "Bi", "Bi"], "cartesian_positions_angstrom": [[-2.98, 0.782, -13.836], [-1.467, 5.228, -13.849], [-4.526, -3.675, -13.759], [-1.855, 4.636, -10.244], [-6.201, 2.225, -10.253], [-4.563, -1.318, -10.245], [-2.75, 1.565, -10.245], [-4.576, 4.498, -9.69], [-1.536, -0.902, -9.695], [-6.183, -3.592, -9.692], [-6.154, 1.802, -7.879], [-4.616, -0.916, -7.875], [-1.562, 4.451, -7.864], [-3.06, 1.762, -7.865], [-1.539, -0.892, -7.829], [-4.611, 4.449, -7.821], [-6.161, -3.556, -7.82], [-6.158, 0.003, -7.324], [-4.603, 2.648, -7.268], [-3.094, -0.002, -7.254], [-1.555, 2.677, -7.25], [-7.682, 2.661, -7.218], [-4.619, -2.663, -7.212], [-3.07, 5.325, -7.204], [-4.616, -2.667, -5.329], [-6.152, 0.003, -5.383], [-3.081, -0.004, -5.349], [-4.613, 2.662, -5.356], [-0.002, -0.002, -5.332], [-1.54, 2.668, -5.346], [-3.077, 5.33, -5.324], [-6.158, -3.551, -4.716], [-1.53, 4.443, -4.724], [-4.621, -0.884, -4.725], [-6.149, 1.77, -4.727], [-1.543, -0.887, -4.713], [-3.078, 1.776, -4.724], [-4.615, 4.435, -4.715], [-6.153, -3.553, -2.831], [-1.538, 4.441, -2.831], [-4.615, -0.888, -2.831], [-6.153, 1.776, -2.831], [-1.538, -0.888, -2.831], [-3.077, 1.776, -2.831], [-4.615, 4.441, -2.831], [-1.538, 0.888, -2.204], [-3.077, 3.553, -2.204], [-6.153, -1.776, -2.204], [-1.538, 6.217, -2.204], [-3.077, -1.776, -2.204], [-4.615, 0.888, -2.204], [-6.153, 3.553, -2.204], [-1.538, 0.888, -0.317], [-3.077, 3.553, -0.317], [-6.153, -1.776, -0.317], [-1.538, 6.217, -0.317], [-3.077, -1.776, -0.317], [-4.615, 0.888, -0.317], [-6.153, 3.553, -0.317], [-4.615, -2.664, 0.314], [-6.153, 0.0, 0.314], [-3.077, 0.0, 0.314], [-4.615, 2.664, 0.314], [0.0, 0.0, 0.314], [-1.538, 2.664, 0.314], [-3.077, 5.329, 0.314], [-4.615, -2.664, 2.206], [-6.153, 0.0, 2.206], [-3.077, 0.0, 2.206], [-4.615, 2.664, 2.206], [0.0, 0.0, 2.206], [-1.538, 2.664, 2.206], [-3.077, 5.329, 2.206], [-1.538, 0.888, 2.831], [-3.077, 3.553, 2.831], [-6.153, -1.776, 2.831], [-1.538, 6.217, 2.831], [-3.077, -1.776, 2.831], [-4.615, 0.888, 2.831], [-6.153, 3.553, 2.831], [-1.538, 0.889, 4.731], [-3.084, 3.548, 4.722], [-6.154, -1.776, 4.723], [-1.539, 6.219, 4.723], [-3.068, -1.779, 4.722], [-4.615, 0.888, 4.723], [-6.154, 3.562, 4.722], [-6.154, -3.549, 5.354], [-1.548, 4.436, 5.333], [-4.606, -0.893, 5.334], [-6.154, 1.788, 5.334], [-1.536, -0.888, 5.354], [-3.079, 1.774, 5.354], [-4.615, 4.441, 5.354], [-4.6, -0.894, 7.218], [-1.553, 4.432, 7.217], [-6.154, 1.795, 7.218], [-3.079, 1.776, 7.261], [-6.155, -3.548, 7.262], [-1.536, -0.887, 7.262], [-4.615, 4.443, 7.262], [-6.154, 0.001, 7.762], [-3.072, 5.328, 7.881], [-4.615, -2.658, 7.88], [-4.62, 2.664, 7.881], [-1.541, 2.669, 7.882], [-3.079, -0.002, 7.882], [-7.688, 2.666, 7.882], [-6.156, 0.002, 9.581], [-3.067, 5.326, 9.801], [-4.626, 2.659, 9.801], [-4.617, -2.65, 9.801], [-3.085, -0.002, 9.807], [-1.539, 2.673, 9.807], [-7.686, 2.662, 9.807], [-4.678, -0.849, 10.364], [-1.477, 4.477, 10.366], [-6.155, 1.706, 10.368], [-1.538, -0.891, 10.439], [-3.083, 1.781, 10.439], [-6.15, -3.546, 10.439], [-4.615, 4.443, 10.441], [-6.142, -0.008, 12.704], [-1.353, -0.944, 13.148], [-4.608, 4.443, 13.146], [-3.209, 1.649, 13.152], [-6.188, -3.366, 13.15], [-6.646, 2.652, 16.358], [-2.039, 3.556, 16.358], [-3.591, -0.901, 16.35], [-1.531, 0.879, 17.85], [-4.602, 4.44, 17.863], [-6.138, -0.007, 17.877], [-2.581, 6.21, 20.306], [-4.088, 1.737, 20.335], [-5.613, -2.65, 20.305]]}, "structure_relaxed_in_r2scan": {"lattice_angstrom": [[-1.538, 7.993, 0.0], [-6.153, -5.329, 0.0], [0.97, 2.743, 35.448]], "species": ["Bi", "Bi", "Bi", "Bi", "Bi", "Bi", "Bi", "Si", "Si", "Si", "C", "C", "C", "C", "C", "C", "C", "Si", "Si", "Si", "Si", "Si", "Si", "Si", "C", "C", "C", "C", "C", "C", "C", "Si", "Si", "Si", "Si", "Si", "Si", "Si", "C", "C", "C", "C", "C", "C", "C", "Si", "Si", "Si", "Si", "Si", "Si", "Si", "C", "C", "C", "C", "C", "C", "C", "Si", "Si", "Si", "Si", "Si", "Si", "Si", "C", "C", "C", "C", "C", "C", "C", "Si", "Si", "Si", "Si", "Si", "Si", "Si", "C", "C", "C", "C", "C", "C", "C", "Si", "Si", "Si", "Si", "Si", "Si", "Si", "C", "C", "C", "C", "C", "C", "C", "Si", "Si", "Si", "Si", "Si", "Si", "Si", "C", "C", "C", "C", "C", "C", "C", "Si", "Si", "Si", "Si", "Si", "Si", "Si", "Bi", "Bi", "Bi", "Bi", "Bi", "Bi", "Bi", "Bi", "Bi", "Bi", "Bi", "Bi", "Bi", "Bi"], "cartesian_positions_angstrom": [[-2.918, 0.765, -13.739], [-1.41, 5.231, -13.752], [-4.478, -3.673, -13.631], [-1.863, 4.591, -10.211], [-6.211, 2.187, -10.232], [-4.563, -1.27, -10.227], [-2.742, 1.601, -10.22], [-4.611, 4.437, -9.7], [-1.536, -0.904, -9.698], [-6.148, -3.52, -9.706], [-6.153, 1.801, -7.883], [-4.613, -0.912, -7.876], [-1.562, 4.447, -7.856], [-3.058, 1.763, -7.857], [-1.537, -0.894, -7.84], [-4.611, 4.446, -7.827], [-6.156, -3.55, -7.832], [-6.156, 0.004, -7.316], [-4.603, 2.651, -7.261], [-3.09, -0.003, -7.249], [-1.549, 2.673, -7.241], [-7.68, 2.664, -7.223], [-4.617, -2.663, -7.211], [-3.071, 5.322, -7.204], [-4.617, -2.666, -5.33], [-6.153, 0.002, -5.379], [-3.081, -0.002, -5.348], [-4.613, 2.661, -5.353], [-0.001, -0.0, -5.337], [-1.54, 2.669, -5.342], [-3.079, 5.331, -5.326], [-6.157, -3.551, -4.714], [-1.533, 4.444, -4.722], [-4.62, -0.884, -4.723], [-6.15, 1.771, -4.726], [-1.543, -0.886, -4.714], [-3.078, 1.776, -4.721], [-4.616, 4.436, -4.714], [-6.153, -3.553, -2.831], [-1.538, 4.441, -2.831], [-4.615, -0.888, -2.831], [-6.153, 1.776, -2.831], [-1.538, -0.888, -2.831], [-3.077, 1.776, -2.831], [-4.615, 4.441, -2.831], [-1.538, 0.888, -2.204], [-3.077, 3.553, -2.204], [-6.153, -1.776, -2.204], [-1.538, 6.217, -2.204], [-3.077, -1.776, -2.204], [-4.615, 0.888, -2.204], [-6.153, 3.553, -2.204], [-1.538, 0.888, -0.317], [-3.077, 3.553, -0.317], [-6.153, -1.776, -0.317], [-1.538, 6.217, -0.317], [-3.077, -1.776, -0.317], [-4.615, 0.888, -0.317], [-6.153, 3.553, -0.317], [-4.615, -2.664, 0.314], [-6.153, 0.0, 0.314], [-3.077, 0.0, 0.314], [-4.615, 2.664, 0.314], [0.0, 0.0, 0.314], [-1.538, 2.664, 0.314], [-3.077, 5.329, 0.314], [-4.615, -2.664, 2.206], [-6.153, 0.0, 2.206], [-3.077, 0.0, 2.206], [-4.615, 2.664, 2.206], [0.0, 0.0, 2.206], [-1.538, 2.664, 2.206], [-3.077, 5.329, 2.206], [-1.538, 0.888, 2.831], [-3.077, 3.553, 2.831], [-6.153, -1.776, 2.831], [-1.538, 6.217, 2.831], [-3.077, -1.776, 2.831], [-4.615, 0.888, 2.831], [-6.153, 3.553, 2.831], [-1.538, 0.888, 4.727], [-3.083, 3.549, 4.718], [-6.154, -1.777, 4.72], [-1.539, 6.218, 4.719], [-3.069, -1.78, 4.718], [-4.614, 0.888, 4.72], [-6.154, 3.56, 4.718], [-6.154, -3.55, 5.357], [-1.548, 4.436, 5.337], [-4.605, -0.894, 5.336], [-6.154, 1.787, 5.336], [-1.536, -0.888, 5.357], [-3.078, 1.775, 5.356], [-4.615, 4.441, 5.356], [-4.6, -0.897, 7.213], [-1.552, 4.433, 7.215], [-6.155, 1.794, 7.213], [-3.077, 1.775, 7.256], [-6.155, -3.551, 7.258], [-1.538, -0.888, 7.258], [-4.616, 4.441, 7.258], [-6.152, 0.001, 7.771], [-3.073, 5.327, 7.888], [-4.617, -2.659, 7.887], [-4.62, 2.66, 7.884], [-1.54, 2.67, 7.888], [-3.081, -0.003, 7.887], [-7.689, 2.663, 7.889], [-6.152, 0.005, 9.587], [-3.07, 5.325, 9.809], [-4.627, 2.658, 9.799], [-4.617, -2.654, 9.809], [-3.087, -0.001, 9.812], [-1.538, 2.675, 9.813], [-7.691, 2.66, 9.811], [-4.682, -0.852, 10.386], [-1.471, 4.483, 10.375], [-6.158, 1.707, 10.384], [-1.544, -0.891, 10.439], [-3.084, 1.782, 10.427], [-6.153, -3.551, 10.434], [-4.618, 4.437, 10.434], [-6.24, 0.038, 12.652], [-1.403, -0.919, 13.179], [-4.637, 4.406, 13.142], [-3.244, 1.69, 13.153], [-6.226, -3.363, 13.161], [-6.657, 2.655, 16.204], [-2.057, 3.585, 16.231], [-3.639, -0.887, 16.185], [-1.571, 0.872, 17.73], [-4.633, 4.469, 17.769], [-6.181, 0.023, 17.805], [-2.489, 6.176, 20.207], [-4.005, 1.696, 20.223], [-5.511, -2.661, 20.202]]}}], "notes_on_the_results": {"notes": ["the search could add or remove atoms at the chemical potentials given, as if from a reservoir, and the interface energy includes what that gained; had the two crystals been their only source, with pure elements left over, the same cells would give 1.99 J/m², or less if those elements reacted in turn"]}, "run_times": ["structure search with the learned potential PET-MAD, 3 runs (136 to 192 atoms): 633 to 957 s each on 16 vCPUs (AMD EPYC, Intel Xeon).", "r²SCAN relaxation in our DFT code, 3 runs (136 to 192 atoms): 85 to 316 s each on 16 vCPUs (AMD EPYC).", "r²SCAN single point in our DFT code (151 atoms): 218 s on 16 vCPUs (AMD EPYC).", "r²SCAN single point in our DFT code, 2 runs (136 to 192 atoms): 92 to 202 s each on 16 vCPUs (AMD EPYC)."]}